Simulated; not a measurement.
{"formula": "BeP2", "space_group": "C2/c", "property": "Bader charges", "method": {"name": "r²SCAN, with Bader's analysis of the density", "program": "our DFT code", "known_error": "In our tests on over 100 crystals, our DFT code's and VASP's mean charges of an element differed by 0.01 e in the median, and by about 0.3 e at most, in perchlorates, where our DFT code's match a calculation with all the electrons."}, "notes": ["Sites are numbered by element in the order of the structure's list, and are given only where an element's atoms differ by 0.05 e or more.", "A Bader charge is not an oxidation state: in a salt it's usually smaller, and in an alloy it also counts how the atoms share the space.", "Our own script averages the atoms' charges, and gives any maximum of the density on a bond between two like atoms of a non-metal or metalloid to those atoms."], "values": {"mean_charges_e": {"Be": 1.6, "P": -0.8}, "charges_of_unlike_sites_e": {"P1": -0.78, "P2": -0.78, "P3": -0.81, "P4": -0.83, "P5": -0.78}, "mean_basin_volumes_Å3": {"Be": 2.2, "P": 22.6}}, "structure": {"cell": {"a": 10.04, "b": 10.04, "c": 7.923, "beta": 108.42}, "sites": [["Be", "8f", 0.0835, 0.1865, 0.0766], ["Be", "8f", 0.1703, 0.4394, 0.4268], ["P", "4e", 0, 0.0669, 0.25], ["P", "4e", 0, 0.5578, 0.25], ["P", "8f", 0.0807, 0.312, 0.5796], ["P", "8f", 0.166, 0.064, 0.9159], ["P", "8f", 0.2463, 0.3122, 0.2531]], "relaxed_in": "r²SCAN", "starting_structure": "a calculated one from the Materials Project"}, "ground_state": {"method": "r²SCAN", "program": "our DFT code", "energy_above_hull_meV_per_atom": 0, "magnetic_order": "none"}, "notes_on_the_results": {"notes": ["The remaining notes are on the crystal's structure and ground state.", "At its size, the gap in r²SCAN is typically 20 to 40% too narrow, by our tests, and can be under half the real one."]}, "run_times": {"this_property": ["Our DFT code, r²SCAN single point with Bader charges (24 atoms, 96 k-points): 13 s on 16 vCPUs (AMD EPYC)."]}}